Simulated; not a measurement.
{"material": "amorphous In₂O₃", "defect": "interstitial F", "method": "These results are calculated by density functional theory, in the hybrid HSE06 unless a key names another functional. The film is modelled by 6 periodic cells, with no surface, which were chosen from 8 for a low energy and a wide gap. First the learned potential PET-MAD-S 1.6 quenched them from the melt at about 60 K/ps, with springs to keep hot anions from pairing. r²SCAN then aged each by keeping whichever of over 100 local disturbances lowered it, and r²SCAN+rVV10 relaxed it to zero stress. Plain r²SCAN then relaxed its atoms once more. Each site is a random hollow of a cell. The film only relaxes about the defect, and isn't melted or annealed with it, so an impurity that was there during growth may be bonded otherwise. The search can move the defect by a bond or more, and to another place at each charge. Our plane-wave PAW DFT code relaxed each charge at fixed volume and spin, first in r²SCAN (500 eV) from distorted starts and from the neighbouring charges' structures, and then in HSE06 (450 eV) from the best of those, at the k-point (¼, ¼, ¼), with Γ too for the band edges. Spin–orbit coupling and zero-point motion are left out. Charged cells have Kumagai and Oba's correction, and vertical levels that of Gake et al., both in our own code, with the film's dielectric constants from perturbation theory in r²SCAN, at Γ in one to three of its cells.", "known_error": "In our tests, mostly on vacancies, H and main-group guests in oxides and nitrides, a site's thermodynamic level in HSE06 moved by 0.05 eV in VASP at the same structures (root mean square), by 0.2 in a cell four times as large, and by 0.2 with 60% more starts, which moved a mean of six sites by 0.1. Most hardly moved, and a few by 1 eV or more. Those starts moved HSE06's vertical levels by 0.4 eV, and formation energies in both HSE06 and r²SCAN by 0.2, apart from two sites in Si₃N₄. Where we compared them, HSE06's gaps of such cells lay from about 1.5 eV under measured ones (SiO₂ and AlN) to about 1 over (Nb₂O₅), so whether a level near an edge is in a real film's gap isn't settled.", "check_against_measurements": "In HSE06, eleven vertical levels in amorphous oxides were 0.9 eV from measured absorption, photoemission and detrapping energies (root mean square), which misses our bar of 0.6, though an absorption also has the attraction that these leave out. The error in a change was 1.2 eV, against 2.1 for predicting none. HSE06's thermodynamic levels in two silicate glasses failed against redox potentials in melts: under 80% of pairs were in order, and changes were worse than predicting none. A melt compensates each charge and these cells don't, and the errors follow the defect's charge, by about 1 eV for each unit.", "definitions": "A level is the Fermi level at which two relaxed charges are equal in energy, whatever barrier lies between them. A vertical level keeps the atoms of its first charge, and has no attraction between electron and hole. Each method's edges are its own highest filled and lowest empty levels of the same cell with nothing added. They can be tail states, and they and the film's own traps can lie on the miscoordinated atoms that a fast quench leaves. U is the level at which a charge gains an electron less that at which it loses one. It is given only at sites where every carrier is on or beside the defect, so its mean needn't be the difference of the mean levels. A carrier counts as spread if under about half of it lies in a sphere of 15 atoms' volume. So small a cell can't hold a shallow, hydrogen-like state. A state with no unpaired electron is spin-restricted. Each method has its own state of each charge, which is the lowest that it found, except that one with a spread carrier has to be 0.7 eV lower to count, and one with a carrier trapped elsewhere 0.5 eV. Charges that weren't tried can be lower, as the film itself can trap further carriers. A bond is any contact within 0.45 Å of the covalent radii's sum that no third atom bridges at over 80°. Formation energies have the Fermi level at the method's own valence edge, and exchange atoms with F₂ molecules. They leave out what the glass itself gained, where undoing the defect shows a gain. An atom's spin or share is that in its Voronoi cell.", "charges_tried": ["0", "−1"], "site": "3 of 6", "place_angstrom": [0.67, 10.28, 0.85], "the_host_cells_atoms_by_number_of_bonds_in_r2scan": {"In": {"5": 12, "6": 27, "7": 3}, "O": {"3": 9, "4": 54}}, "structure_before_relaxing_made_from_the_r2scan_host": {"lattice_angstrom": [[11.157, -0.24, 0.018], [-0.244, 11.034, -0.193], [0.017, -0.194, 11.084]], "positions_angstrom": {"In1": [0.47, 8.95, 3.51], "In2": [3.55, 8.64, 10.26], "In3": [1.09, 5.48, 7.4], "In4": [9.21, 4.5, 9.95], "In5": [7.95, 6.46, 6.85], "In6": [1.01, 10.67, 9.83], "In7": [0.74, 6.39, 1.38], "In8": [0.86, 4.03, 4.41], "In9": [8.56, 1.21, 9.35], "In10": [11.67, 1.39, 7.48], "In11": [6.11, 6.5, 10.21], "In12": [6.25, 3.25, 8.93], "In13": [3.61, 3.58, 2.26], "In14": [5.99, 6.28, 3.59], "In15": [4.14, 3.35, 5.49], "In16": [9.55, 10.64, 0.84], "In17": [5.46, 0.88, 3.47], "In18": [9.49, 3.65, 6.98], "In19": [9.84, 6.18, 4.03], "In20": [6.58, 3.97, 1.04], "In21": [2.51, 0.36, 5.22], "In22": [7.52, 0.49, 6.23], "In23": [6.46, 9.7, 0.56], "In24": [8.75, 7.3, 1.02], "In25": [5.17, 8.95, 5.55], "In26": [7.95, 8.87, 3.91], "In27": [1.12, 2.9, 10.88], "In28": [4.37, 0.89, 0.36], "In29": [7.74, 9.24, 8.67], "In30": [1.61, 0.7, 2.09], "In31": [5.0, 0.0, 8.32], "In32": [10.63, 7.41, 9.22], "In33": [3.22, 5.49, 10.63], "In34": [4.6, 6.03, 7.37], "In35": [2.7, 6.57, 4.72], "In36": [7.37, 3.56, 4.64], "In37": [2.17, 9.01, 7.15], "In38": [3.51, 8.71, 2.14], "In39": [9.76, 3.06, 2.04], "In40": [10.11, 0.87, 4.12], "In41": [3.2, 2.87, 8.47], "In42": [10.21, 9.56, 6.38], "O43": [4.48, 7.74, 3.77], "O44": [10.48, 7.41, 2.28], "O45": [2.34, 7.29, 11.41], "O46": [11.59, 2.15, 3.17], "O47": [0.45, 10.48, 7.79], "O48": [2.77, 2.06, 6.6], "O49": [2.87, 4.49, 3.97], "O50": [7.67, 5.64, 0.16], "O51": [9.03, -0.25, 7.83], "O52": [0.63, 6.06, 5.23], "O53": [3.76, 10.48, 6.22], "O54": [8.0, 10.67, 10.46], "O55": [8.98, 1.17, 2.35], "O56": [1.64, 1.67, 9.26], "O57": [5.71, 4.85, 5.12], "O58": [0.26, 1.12, 0.41], "O59": [8.79, 10.46, 4.99], "O60": [6.82, 1.4, 8.03], "O61": [1.27, 7.44, 8.21], "O62": [9.19, 7.98, 7.71], "O63": [7.86, 4.43, 8.14], "O64": [9.8, 8.12, 4.79], "O65": [3.57, 1.82, 3.9], "O66": [5.04, 8.04, 0.63], "O67": [2.92, 9.96, 8.8], "O68": [5.2, 10.19, 10.09], "O69": [8.83, 2.22, 5.49], "O70": [5.4, 2.26, 1.7], "O71": [1.91, 7.46, 2.98], "O72": [3.68, 7.68, 6.34], "O73": [5.12, 5.07, 2.12], "O74": [2.73, 2.16, 1.0], "O75": [2.94, 5.16, 6.44], "O76": [2.05, 4.72, 1.01], "O77": [7.92, 3.87, 2.69], "O78": [4.59, 1.72, 9.54], "O79": [6.85, 7.59, 5.31], "O80": [4.83, 3.87, 7.57], "O81": [2.47, 10.46, 0.33], "O82": [7.9, 6.83, 2.96], "O83": [4.1, 6.83, 9.28], "O84": [-0.35, 10.62, 2.59], "O85": [10.3, 5.34, 8.24], "O86": [6.23, 9.78, 7.26], "O87": [6.24, 10.34, 4.36], "O88": [10.07, 2.36, 8.57], "O89": [10.81, 4.73, 2.88], "O90": [7.68, 2.82, 10.48], "O91": [2.0, 4.4, 9.26], "O92": [10.4, 3.61, 0.18], "O93": [8.73, 5.08, 5.48], "O94": [10.6, 9.11, 10.46], "O95": [0.36, 3.59, 6.43], "O96": [6.38, 6.82, 8.09], "O97": [7.57, 8.02, 10.38], "O98": [6.04, 2.02, 5.14], "O99": [8.12, 9.28, 1.8], "O100": [5.14, -0.52, 1.96], "O101": [1.11, 9.32, 5.44], "O102": [5.18, 4.52, 10.42], "O103": [0.42, 0.77, 5.58], "O104": [10.32, 6.18, 10.9], "O105": [2.32, 10.29, 3.16], "F106": [0.67, 10.28, 0.85]}}, "gap_in_hse06_ev": 2.2, "gap_in_r2scan_ev": 1.2, "levels": [{"charges": "0/−1", "above_valence_edge_in_hse06_ev": 0.84, "below_conduction_edge_in_hse06_ev": 1.36, "above_valence_edge_in_r2scan_ev": 0.23, "notes_on_hse06": ["Here the spin changes on the atoms beside the F, and hardly on the F itself."]}], "vertical_levels": [{"from_charge": "0", "to_charge": "−1", "above_valence_edge_in_hse06_ev": 3.05, "below_conduction_edge_in_hse06_ev": -0.85, "notes_on_hse06": ["Here it lies within the conduction band."]}], "states_in_hse06": [{"charge": "0", "unpaired_electrons": 1, "carriers": "on or beside the defect", "lowest_of_the_charges_tried_at_fermi_levels": "below 0.84 eV", "formation_energy_in_hse06_ev": -1.2, "formation_energy_in_r2scan_ev": -1.49, "bonds_of_the_added_F": "In at 2.19, In at 2.22, In at 2.43 Å", "atoms_with_most_spin": [{"atom": "O94", "spin": 0.77, "from_the_added_atom_angstrom": 2.7, "bonds": "In at 2.11, In at 2.13 Å"}, {"atom": "O47", "spin": 0.23, "from_the_added_atom_angstrom": 5.0, "bonds": "In at 2.15, In at 2.22, In at 2.22, In at 2.42 Å"}], "other_minima": [{"uncorrected_energy_over_this_in_hse06_ev": -0.39, "unpaired_electrons": 1, "carriers": "some trapped elsewhere in the film"}], "unpaired_electrons_tried_in_either_method": [1], "starts": {"HSE06": 3, "r²SCAN": 27}, "largest_force_ev_per_angstrom": 0.036, "relaxed_positions_of_atoms_that_moved_over_0.15_angstrom": {"In3": [1.12, 5.5, 7.87], "In5": [7.65, 6.26, 6.66], "In6": [1.17, 10.73, 9.9], "In7": [0.74, 6.56, 1.28], "In8": [1.35, 3.7, 5.13], "In9": [8.32, 1.05, 9.43], "In10": [11.34, 1.2, 7.8], "In13": [3.51, 3.52, 2.48], "In14": [5.84, 6.21, 3.51], "In15": [4.63, 3.27, 5.49], "In16": [9.52, 11.03, 1.18], "In17": [5.74, 0.91, 3.33], "In18": [9.56, 3.68, 7.12], "In19": [10.43, 5.94, 4.35], "In21": [2.54, 0.62, 5.12], "In23": [6.64, 9.7, 0.49], "In24": [8.84, 7.2, 1.22], "In25": [5.01, 8.93, 5.44], "In28": [4.5, 0.97, 0.28], "In29": [7.44, 8.95, 8.3], "In30": [1.74, 0.64, 2.12], "In32": [10.41, 7.43, 9.09], "In33": [3.46, 5.45, 11.08], "In34": [4.44, 6.06, 7.58], "In36": [7.74, 3.5, 4.6], "In38": [3.67, 8.86, 2.1], "In39": [9.78, 3.6, 2.19], "In40": [10.38, 1.12, 4.37], "In41": [3.1, 3.06, 8.31], "In42": [10.1, 9.44, 6.34], "O43": [4.24, 7.67, 3.73], "O44": [10.08, 5.78, 2.29], "O45": [2.59, 7.36, 11.77], "O46": [12.53, 1.72, 3.84], "O47": [0.21, 10.32, 8.02], "O48": [2.98, 2.26, 6.38], "O49": [3.13, 4.54, 4.3], "O51": [8.84, -0.42, 7.9], "O52": [0.84, 5.85, 5.66], "O53": [3.52, 10.45, 6.16], "O54": [7.98, 11.03, 10.93], "O55": [9.27, 1.6, 2.67], "O57": [6.04, 4.79, 5.02], "O58": [0.38, 1.08, 0.52], "O61": [1.21, 7.51, 8.41], "O62": [9.07, 7.83, 7.46], "O64": [9.75, 7.94, 4.38], "O65": [3.99, 1.9, 3.87], "O66": [5.19, 8.11, 0.55], "O69": [8.97, 2.15, 5.75], "O70": [5.56, 2.22, 1.6], "O71": [1.28, 7.17, 3.27], "O73": [4.87, 5.06, 1.96], "O75": [2.84, 4.93, 7.0], "O76": [1.99, 4.76, 1.27], "O77": [7.78, 4.06, 2.65], "O78": [4.47, 1.8, 9.42], "O79": [6.7, 7.57, 5.25], "O80": [5.0, 3.94, 7.49], "O82": [7.29, 7.23, 2.59], "O83": [4.05, 6.78, 9.48], "O84": [-0.29, 10.85, 2.79], "O85": [10.3, 5.27, 8.43], "O86": [6.01, 9.82, 7.09], "O88": [9.82, 2.26, 8.73], "O89": [10.72, 3.74, 4.03], "O91": [2.15, 4.39, 9.65], "O93": [8.88, 5.06, 5.56], "O94": [10.6, 9.26, 10.13], "O95": [0.46, 3.43, 6.98], "O96": [6.29, 6.94, 8.06], "O97": [7.63, 8.14, 10.19], "O98": [6.38, 1.96, 5.06], "O99": [8.35, 9.35, 1.76], "O101": [0.8, 8.96, 5.59], "O103": [0.43, 0.61, 5.91], "O104": [10.32, 6.35, 10.86], "F106": [-0.18, 8.57, 1.49]}}, {"charge": "−1", "unpaired_electrons": 0, "lowest_of_the_charges_tried_at_fermi_levels": "above 0.84 eV", "formation_energy_in_hse06_ev": -0.36, "formation_energy_in_r2scan_ev": -1.26, "correction_included_in_hse06_ev": 0.02, "bonds_of_the_added_F": "In at 2.12, In at 2.24 Å", "unpaired_electrons_tried_in_either_method": [0], "starts": {"HSE06": 1, "r²SCAN": 12}, "largest_force_ev_per_angstrom": 0.018, "relaxed_positions_of_atoms_that_moved_over_0.15_angstrom": {"In1": [0.56, 8.69, 3.41], "In2": [3.6, 8.93, 10.44], "In3": [0.77, 5.37, 7.43], "In4": [9.29, 4.59, 10.1], "In5": [7.93, 6.65, 6.79], "In7": [0.61, 6.06, 1.4], "In8": [0.86, 3.84, 4.63], "In9": [8.12, 1.69, 9.85], "In10": [10.9, 1.32, 7.63], "In11": [6.01, 6.63, 10.14], "In12": [5.75, 3.2, 8.98], "In13": [3.67, 3.98, 2.12], "In14": [6.11, 6.16, 3.68], "In15": [4.31, 3.2, 5.18], "In16": [9.71, 10.72, 0.87], "In17": [5.28, 0.65, 3.56], "In18": [9.13, 3.71, 7.18], "In19": [9.76, 6.05, 4.07], "In20": [6.78, 4.07, 1.19], "In21": [2.36, 0.16, 5.43], "In22": [7.59, 0.54, 6.44], "In23": [6.53, 9.89, 0.55], "In27": [1.3, 2.91, 10.79], "In28": [4.5, 1.2, 0.11], "In29": [7.79, 9.56, 8.73], "In30": [1.82, 0.78, 2.09], "In32": [10.64, 7.66, 9.17], "In33": [2.81, 5.86, 10.09], "In34": [4.52, 5.83, 7.52], "In35": [2.63, 6.38, 4.88], "In36": [7.27, 3.27, 4.61], "In37": [2.16, 8.65, 7.28], "In38": [3.54, 7.66, 2.03], "In40": [10.24, 0.69, 4.15], "In41": [2.82, 2.85, 7.94], "O43": [4.38, 7.3, 3.88], "O44": [10.45, 7.2, 2.27], "O45": [2.3, 7.44, 11.4], "O46": [11.7, 1.99, 3.39], "O47": [0.32, 9.56, 7.93], "O48": [2.68, 2.16, 6.03], "O50": [7.53, 5.78, 0.12], "O51": [9.27, -0.09, 7.77], "O52": [0.53, 5.94, 5.36], "O54": [8.11, 10.84, 10.46], "O55": [9.17, 1.13, 2.42], "O56": [1.34, 1.55, 8.95], "O57": [5.83, 4.73, 5.12], "O58": [0.4, 1.3, 0.48], "O59": [8.63, 10.46, 4.93], "O60": [6.75, 1.32, 8.29], "O61": [1.34, 7.07, 8.53], "O62": [9.04, 8.13, 7.74], "O63": [7.69, 3.95, 8.72], "O65": [5.11, 2.81, 3.18], "O66": [5.08, 8.24, 0.71], "O68": [5.24, 10.29, 9.97], "O69": [8.76, 2.22, 5.71], "O70": [6.01, 2.66, -0.13], "O71": [1.79, 6.96, 3.03], "O72": [3.7, 7.54, 6.39], "O73": [5.23, 5.35, 1.9], "O74": [2.92, 2.39, 0.98], "O75": [2.73, 5.11, 6.68], "O76": [2.33, 4.97, 0.81], "O77": [8.02, 3.93, 2.86], "O78": [4.11, 1.67, 9.14], "O80": [4.71, 3.65, 7.26], "O81": [2.57, 10.82, 0.21], "O83": [4.11, 7.3, 9.2], "O84": [-0.05, 10.55, 2.64], "O85": [9.96, 5.44, 8.19], "O86": [6.35, 9.82, 7.16], "O87": [5.96, 9.88, 3.93], "O88": [9.82, 2.52, 8.91], "O89": [10.81, 4.53, 3.1], "O90": [8.56, 3.01, 11.38], "O91": [1.79, 4.23, 9.15], "O92": [10.92, 4.1, 0.41], "O93": [8.61, 5.1, 5.6], "O94": [10.69, 9.28, 10.56], "O95": [0.1, 3.46, 6.59], "O96": [6.39, 6.48, 8.03], "O97": [7.46, 8.2, 10.31], "O98": [6.09, 1.61, 5.29], "O100": [5.67, 0.32, 1.61], "O101": [1.37, 9.16, 5.31], "O102": [4.73, 4.91, 9.75], "O103": [0.27, 0.5, 5.88], "O104": [10.19, 6.4, 10.77], "O105": [2.95, 11.81, 3.48], "F106": [2.52, 9.42, 2.61]}}]}